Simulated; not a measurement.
{"property": "core-level binding energies and their shifts (XPS)", "surface": "β-Si₃N₄(0001) with 6.0 NH₂ and 6.0 NH per nm²", "species": "What this step leaves on the surface.", "step": "First ligand exchange, on β-Si₃N₄(0001) with 6.0 NH₂ and 6.0 NH per nm²: VO(OiPr)₃ binds at N–H and loses OiPr as iPrOH", "equation": "N–H* + VO(OiPr)₃ → N–VO(OiPr)₂* + iPrOH", "notation": "A star marks what is bound to the surface. OiPr is isopropoxo.", "molecules": ["VO(OiPr)₃, triisopropoxooxovanadium", "iPrOH, isopropanol"], "structure_from": "r²SCAN+rVV10 in our DFT code relaxed it, after a search with a learned potential. In that functional the step's energy is -0.10 eV, where a negative one is downhill. That doesn't show that the step occurs, and the product may have lower forms.", "series": ["Core levels after a step on several surfaces: VO(OiPr)₃ binds at X–H and loses OiPr as iPrOH, changing the surface", "Core levels after a step on β-Si₃N₄(0001) with 6.0 NH₂ and 6.0 NH per nm²: VOL₃ binds at N–H and loses L as HL, changing the ligand L"], "slab": "The slab was cut from the bulk crystal, with five atomic planes. Its lowest layers are held at the bulk's places, and their cut bonds are capped with H. Its top was annealed with the learned potential PET-MAD-S 1.6, and r²SCAN+rVV10 then chose among several forms. Here its cell has 45 Si, 69 N, 58 H, V, 3 O and 6 C in all, on 1.50 nm², which makes 0.67 of the added species per nm². The crystal's own narrow channels run straight through the slab, to its held back.", "definition": "A binding energy is the energy that takes one electron out of that atom's core shell, with the other electrons relaxed and the nuclei held, as in the main line of an X-ray photoelectron spectrum (XPS). It counts from the clean face's vacuum level, with the substrate's own lines held where they are on the clean face, as spectra are aligned in practice. A measured spectrum counts from the sample's Fermi level, and so lies several eV lower, so it's the distances between the lines here, the substrate's included, that compare with one. A shift is this line less the other, so that a positive one is a higher binding energy. Its initial-state part is the change in the depth of the shell's Kohn–Sham level without a hole, and its final-state part is the rest, which is negative where the hole is better screened. Satellites, multiplets and vibrations are left out.", "method": "Plane-wave PAW DFT in VASP 6.6.1, in r²SCAN, HSE06 and PBEsol, all on that one structure, with a cutoff of 450 eV, real-space projectors, Gaussian smearing of 0.05 eV, the Γ point, and the Coulomb kernel cut off across the vacuum. The PAW files are Si_GW, N_GW, H, V_sv, O and C. Each energy is the difference of two self-consistent total energies, with and without the hole (ΔSCF). The hole is spherical and has no spin, and the rest of the core is frozen. The runs have no spin. The electron leaves the slab. Our own classical correction turns the thin slab, with a hole in every cell, into a thick solid with one hole. It treats the hole as a charge in a layered dielectric (after Komsa and Pasquarello, Phys. Rev. Lett. 110, 095505, 2013), whose permittivity is the slab's own answer to a field in r²SCAN. With a hole the bands' fillings are held, with few or no empty bands, so VASP's warnings of too few bands and of their order are expected. The energy is minimised until a step gains under 3 meV, or for at most 16 steps (twice, if those still gain over 30), in PBEsol from the ground state's orbitals, and then in each other functional from the last one's. That aims at the state which grows out of the ground state, though where the hole pulls an empty level down, electrons can drift into it. Charges are Bader's, from critic2, and count the hole's own. They're only a rough guide to a shift, since a hole makes its atom's basin swell, and the border between two atoms of one element moves easily. So a species' gain of Bader electrons overstates what the hole draws from the slab, most of all where its atom is bonded to the surface. A bond here is a distance within about 0.4 Å of the sum of two covalent radii.", "scale": "The calculation gives only differences, so each functional is made to match one measured line of each element, which no shift depends on: V 2p3/2 at 512.1 eV from the Fermi level in vanadium (as given by the X-Ray Data Booklet), with HSE06 made to match r²SCAN on VOCl3 gas instead; O 1s at 539.9 eV in H2O gas (as given by Ozaki et al., 2016); C 1s at 290.84 eV in CH4 gas (as given by Wang and Chong, 2025); N 1s at 405.52 eV in NH3 gas (as given by Jana and Herbert, 2023); Si 2p3/2 at 107.1 eV in SiH4 gas (our estimate from the 107.3 eV that Ozaki et al., 2016 give for Si 2p, which we take for the doublet's centre). ", "known_errors": "Our lab check was on OH, water and small molecules on oxides, half of them on TiO₂. r²SCAN missed 14 measured shifts between two lines of one element in one sample by 0.30 eV on average, or 11% of their mean size (HSE06 by 0.31 eV and PBEsol by 0.29 eV), and by 1.1 at most, and had the right sign in 14 of the 14 of 0.2 eV or more. It missed 4 distances between lines of unlike elements by 0.34 eV on average, or 0.16% (HSE06 by 0.26 eV and PBEsol by 0.53 eV), and by 0.5 at most. That met our own marks. It had no case like this one, with such a species on this sort of substrate, so these values' errors may be larger. A transition metal's own line in a compound is less sure: r²SCAN missed 6 measured shifts of Ti, Cr, Fe and Co between gases by 0.45 eV on average, or 18% (HSE06 by 0.30 eV). The scale of V is set in a metallic crystal, and carries over to other materials less well. On such scales r²SCAN's binding energies of gases were off from measurements by -0.1 to +0.1 eV for Sn, -1.2 to -0.3 eV for Ti, -1.1 to -0.3 eV for Cr, +0.3 to +0.4 eV for Fe and +0.2 to +0.9 eV for Co (at most 0.3%), and no other element was tested. A distance between such a line and another element's has that error too, and shifts between like compounds should be surer. On the molecules by which we chose the PAW files, r²SCAN's shifts differed on average from those of all-electron PySCF, whose whole core relaxes, by 0.21 eV for V (5%; 2 molecules; 0.01 eV in the final-state part alone), 0.03 eV for O (2%; 8 molecules; 0.05 eV in the final-state part alone), 0.05 eV for C (1%; 10 molecules; 0.03 eV in the final-state part alone), 0.04 eV for N (1%; 8 molecules; 0.02 eV in the final-state part alone) and 0.18 eV for Si (7%; 6 molecules; 0.11 eV in the final-state part alone). In tests on a few insulators and semiconductors, a line moved by 0.03 eV on average and 0.16 at most with the holes twice as far apart, at the same coverage (21 holes, in PBEsol); by 0.03 eV on average and 0.10 at most with a thicker slab (9 holes, in PBEsol); by 0.01 eV on average and 0.08 at most with a finer k-mesh (15 holes, in PBEsol); by 0.03 eV on average and 0.13 at most with a cutoff of 600 eV and exact projectors (9 holes, in r²SCAN). Between our thin slabs of one compound, the distance of the substrate's own lines from each other varies by up to about 0.4 eV (0.7 in SrTiO₃). No shift of a surface species from a free molecule was checked against measurements, and such a one also has the error of the face's vacuum level. The lines are for this coverage, and include the field of the species in the other cells. In three PBEsol tests outside metals, a quarter of the coverage moved a line by 0.14 to 0.37 eV, or 14 to 27% of the species' change to the vacuum level. A line also depends on its structure: bonds 0.02 Å shorter moved one molecule's Hf 4f by 0.22 eV.", "substrate": {"about": "Its own lines are of a hole on one atom near the clean slab's middle, which is only 4 Å under its outermost atoms, moved by their initial-state shifts to the mean of that element's atoms there.", "binding_energy_eV": {"Si 2p3/2": {"r²SCAN": 104.67, "HSE06": 104.68, "PBEsol": 104.55}, "N 1s": {"r²SCAN": 400.42, "HSE06": 400.44, "PBEsol": 400.55}}, "standard_deviation_of_those_atoms'_levels_in_r²SCAN_eV": {"Si": 0.05, "N": 0.1}, "electronic_permittivity_in_the_slab's_middle_in_r²SCAN": 4.1, "change_of_the_vacuum_level_from_the_clean_face's_in_r²SCAN_eV": 0.24}, "lines": [{"line": "V 2p3/2", "atom": "V1", "which_is": "V in C6H14O3V, bonded to 3 O, and to N of the surface", "atoms_like_it_with_itself": 1, "bond_lengths_ang": {"O": [1.58, 1.77, 1.78], "surface N": [1.83]}, "height_over_the_clean_face's_outermost_heavy_atom_ang": 1.7, "rerun": "So r²SCAN and HSE06 were run again from r²SCAN's own ground state, which stops sooner, with less of that transfer, and those are the values here. Where a transfer is real, the first value may be the better one. PBEsol's correction for the images takes the new dipole too. At first r²SCAN gave 520.16 eV.", "doubt": "Its energy was slow to settle, probably as electrons drifted into a level that the hole pulls down. So every functional's value may include some or all of that transfer, and a measured line may be split, or lie higher. ", "binding_energy_eV": {"r²SCAN": 520.42, "HSE06": 520.59, "PBEsol": 519.93}, "shifts": [{"from": "free VO(OiPr)3's V bonded to 4 O", "eV": {"r²SCAN": -1.91, "HSE06": -1.92, "PBEsol": -1.95}, "initial-state_part_in_r²SCAN_eV": -0.63, "final-state_part_in_r²SCAN_eV": -1.28}], "in_r²SCAN": {"bader_charge_without_and_with_the_hole_e": [2.13, 1.81], "species'_gain_of_bader_electrons_with_the_hole": 0.57, "correction_for_the_hole's_images_already_included_eV": 2.29}}, {"line": "O 1s", "atom": "O2", "which_is": "O in C6H14O3V, bonded to C and V", "atoms_like_it_with_itself": 2, "bond_lengths_ang": {"C": [1.42], "V": [1.78]}, "hydrogen_bonds": ["accepted from N, 2.19 Å from the H"], "height_over_the_clean_face's_outermost_heavy_atom_ang": 2.0, "binding_energy_eV": {"r²SCAN": 535.55, "HSE06": 535.55, "PBEsol": 535.64}, "shifts": [{"from": "free VO(OiPr)3's O bonded to C and V", "eV": {"r²SCAN": -1.27, "HSE06": -1.3, "PBEsol": -1.29}, "initial-state_part_in_r²SCAN_eV": -0.36, "final-state_part_in_r²SCAN_eV": -0.91}], "in_r²SCAN": {"bader_charge_without_and_with_the_hole_e": [-1.12, -0.69], "species'_gain_of_bader_electrons_with_the_hole": 0.24, "correction_for_the_hole's_images_already_included_eV": 2.42}}, {"line": "C 1s", "atom": "C3", "which_is": "C in C6H14O3V, bonded to H, O and 2 C", "atoms_like_it_with_itself": 2, "bond_lengths_ang": {"H": [1.1], "O": [1.43], "C": [1.52, 1.52]}, "height_over_the_clean_face's_outermost_heavy_atom_ang": 2.6, "binding_energy_eV": {"r²SCAN": 290.72, "HSE06": 290.79, "PBEsol": 290.72}, "shifts": [{"from": "free VO(OiPr)3's C bonded to H, O and 2 C", "eV": {"r²SCAN": -1.23, "HSE06": -1.24, "PBEsol": -1.27}, "initial-state_part_in_r²SCAN_eV": -0.37, "final-state_part_in_r²SCAN_eV": -0.86}], "in_r²SCAN": {"bader_charge_without_and_with_the_hole_e": [0.52, -0.56], "species'_gain_of_bader_electrons_with_the_hole": 0.15, "range_of_the_like_atoms'_initial-state_shifts_from_this_one_eV": [0.0, 0.11], "correction_for_the_hole's_images_already_included_eV": 2.48}}, {"line": "O 1s", "atom": "O4", "which_is": "O in C6H14O3V, bonded to V", "atoms_like_it_with_itself": 1, "bond_lengths_ang": {"V": [1.58]}, "height_over_the_clean_face's_outermost_heavy_atom_ang": 2.6, "doubt": "Its energy was slow to settle, probably as electrons drifted into a level that the hole pulls down. So every functional's value may include some or all of that transfer, and a measured line may be split, or lie higher. ", "binding_energy_eV": {"r²SCAN": 534.78, "HSE06": 534.95, "PBEsol": 534.88}, "shifts": [{"from": "free VO(OiPr)3's O bonded to V", "eV": {"r²SCAN": -1.65, "HSE06": -1.58, "PBEsol": -1.68}, "initial-state_part_in_r²SCAN_eV": -0.54, "final-state_part_in_r²SCAN_eV": -1.11}], "in_r²SCAN": {"bader_charge_without_and_with_the_hole_e": [-0.81, -0.53], "species'_gain_of_bader_electrons_with_the_hole": 0.36, "correction_for_the_hole's_images_already_included_eV": 2.35}}, {"line": "C 1s", "atom": "C5", "which_is": "C in C6H14O3V, bonded to 3 H and C", "atoms_like_it_with_itself": 4, "bond_lengths_ang": {"H": [1.09, 1.09, 1.09], "C": [1.52]}, "height_over_the_clean_face's_outermost_heavy_atom_ang": 3.3, "binding_energy_eV": {"r²SCAN": 289.24, "HSE06": 289.26, "PBEsol": 289.23}, "shifts": [{"from": "free VO(OiPr)3's C bonded to 3 H and C", "eV": {"r²SCAN": -1.07, "HSE06": -1.08, "PBEsol": -1.1}, "initial-state_part_in_r²SCAN_eV": -0.31, "final-state_part_in_r²SCAN_eV": -0.76}], "in_r²SCAN": {"bader_charge_without_and_with_the_hole_e": [-0.04, -1.11], "species'_gain_of_bader_electrons_with_the_hole": 0.13, "range_of_the_like_atoms'_initial-state_shifts_from_this_one_eV": [-0.06, 0.08], "correction_for_the_hole's_images_already_included_eV": 2.56}}, {"line": "N 1s", "atom": "N6", "which_is": "surface N bonded to H and Si, and to V of the species", "atoms_like_it_with_itself": 1, "bond_lengths_ang": {"H": [1.02], "Si": [1.74], "species V": [1.83]}, "hydrogen_bonds": ["donated to N, 1.96 Å from the H"], "height_over_the_clean_face's_outermost_heavy_atom_ang": 0.0, "binding_energy_eV": {"r²SCAN": 401.01, "HSE06": 401.11, "PBEsol": 401.09}, "shifts": [{"from": "the substrate's own line", "eV": {"r²SCAN": 0.59, "HSE06": 0.67, "PBEsol": 0.54}, "initial-state_part_in_r²SCAN_eV": 0.75, "final-state_part_in_r²SCAN_eV": -0.16}], "in_r²SCAN": {"bader_charge_without_and_with_the_hole_e": [-1.65, -1.42], "correction_for_the_hole's_images_already_included_eV": 2.25}}], "agreement_of_the_functionals": {"shifts_whose_sign_they_agree_on": 6, "shifts_whose_sign_they_disagree_on": 0, "their_mean_span": "0.06 eV, or 5% of the shifts' mean size"}, "clean_face's_top_atoms'_binding_energies_in_r²SCAN_eV": ["N bonded to 2 H and Si, 0.0 Å deep: 402.16", "N bonded to H and 2 Si, 1.5 Å deep: 400.95", "N bonded to 3 Si, 1.2 Å deep: 400.59", "N bonded to 3 Si, 2.9 Å deep: 400.64"], "structure": {"about": "In Å, with z along the outward normal. The atoms with lines are numbered, and the rest of the species and the slab's nearest atoms follow.", "cell_ang": [[13.158, 0.0, 0.0], [-6.579, 11.395, 0.0], [0.0, 0.0, 24.0]], "atoms": ["V1 0.00 0.00 0.00", "O2 -1.51 0.91 0.26", "C3 0.34 -2.87 0.84", "O4 1.20 0.56 0.87", "C5 1.63 -2.52 1.57", "N6 0.54 0.16 -1.74", "C -2.55 1.34 2.36", "C -1.98 1.96 1.10", "C -0.89 2.98 1.38", "H -3.32 0.61 2.12", "H -1.76 0.85 2.93", "H -3.00 2.11 3.00", "H -2.79 2.44 0.53", "H -0.47 3.36 0.46", "H -1.31 3.81 1.96", "H -0.09 2.52 1.97", "C -0.63 -3.64 1.71", "O -0.32 -1.71 0.36", "H -0.18 -4.59 2.03", "H -1.55 -3.87 1.17", "H -0.88 -3.06 2.60", "H 0.58 -3.48 -0.05", "H 2.14 -3.44 1.88", "H 2.30 -1.95 0.93", "H 1.41 -1.93 2.45", "H 1.47 0.54 -1.90", "Si -0.05 -0.65 -3.15", "H -1.73 -2.72 -0.91", "H -3.28 0.30 -0.89", "H 2.12 -2.59 -1.62", "H -2.20 3.37 -1.59", "H -1.06 1.87 -2.50", "H -1.92 4.85 -0.89", "H 3.28 -3.53 -0.88", "H 0.18 -2.86 -2.55", "N -1.86 4.31 -1.73", "N 2.77 -3.35 -1.74", "N -1.75 -0.87 -2.97", "H -2.19 -4.22 -1.54", "N 2.47 1.58 -3.22", "N 0.61 -2.23 -3.23", "H 2.17 2.31 -2.58", "N 0.47 0.13 -4.61", "N -1.85 -3.29 -1.74", "H -4.50 1.16 -1.64", "N -3.82 0.42 -1.74", "N -1.77 1.85 -3.22", "Si 1.47 1.55 -4.61", "H 0.21 4.75 -2.54"]}, "run_times": ["the ground state of a slab in VASP, in PBEsol and then r²SCAN and then HSE06, with its answer to a field (182 atoms): 2,462 s on 16 vCPUs (AMD EPYC).", "a core hole of a slab in VASP, in PBEsol and then r²SCAN and then HSE06, 6 runs (182 atoms): 954 to 1,767 s each on 16 vCPUs (AMD EPYC, Intel Xeon).", "a core hole of a slab in VASP, in r²SCAN and then HSE06 (182 atoms): 1,811 s on 16 vCPUs (AMD EPYC)."]}